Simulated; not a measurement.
{"formula": "TiTaGaC", "space_group": "P6_3mc", "property": "surface energy and work function", "of": {"face": "(0 0 0 1)", "terminations": ["Ga, with Ta at 2.20 Å beneath it as cut", "Ti, with C at 1.14 Å beneath it as cut"]}, "method": {"name": "r²SCAN on a slab", "program": "dft", "known_error": "In our r²SCAN tests, work functions were 0.2 eV too low on average and up to 0.7 (37 faces of 16 crystals), and five elements' mean surface energies within 21% of measurement; compounds' are untested."}, "notes": ["The surface stress is rough: in our test on one face of a metal, it went from 0.8 to 1.9 N/m with the mesh and the thickness.", "The cut breaks 36.6 Ti–Ga (2.79 Å) bonds per nm², for the two new faces together.", "The slab's two sides differ, so its energy and stress are their means, and any pair of numbers is in the order of the terminations.", "The slab is bare and stoichiometric. A learned potential (PET-OMat) chose its cut and starting positions, from which r²SCAN relaxed it, with its middle held. A reconstruction may have been missed, and no other thickness was tried.", "The values leave out spin–orbit coupling."], "values": {"mean_surface_energy_J_per_m2": 2.49, "work_function_eV": [4.25, 4.52], "mean_tensile_surface_stress_averaged_over_directions_N_per_m": 1.8, "outer_atoms_move_out_from_slab_middle_A": [{"Ga": 0.03}, {"Ti": -0.02}]}, "structure": {"cell": {"a": 3.077, "c": 13.481}, "sites": [["Ti", "2b", "1/3", "2/3", 0], ["Ta", "2b", "1/3", "2/3", 0.3222], ["Ga", "2b", "1/3", "2/3", 0.6591], ["C", "2a", 0, 0, 0.4156]], "relaxed_in": "r²SCAN", "starting_structure": "a calculated one from the Open Quantum Materials Database", "slab": {"atoms": 8, "thickness_A": 13.5, "surface_cell": {"a": 3.08, "b": 3.08, "gamma": 120.0}}}, "ground_state": {"method": "r²SCAN", "program": "dft", "energy_above_hull_meV_per_atom": 0, "magnetic_order": "none"}, "run_times": {"this_property": ["The learned potential PET-OMat, first guess at the structure, which DFT may not use (8 atoms): 8 s on 4 vCPUs (AMD EPYC).", "The learned potential PET-OMat, screening and relaxations of candidate slabs, 3 runs (at most 112 atoms): from 38 s (1 face) to 3.3 min (13 faces) on 16 vCPUs (Intel Xeon), summing to 4.8 min.", "r²SCAN relaxation in a fixed cell (8 atoms, 144 k-points, cell with vacuum, 4 steps): 20 s on 4 vCPUs (Intel Xeon).", "r²SCAN relaxation in a fixed cell, 3 runs (cell with vacuum, 6 steps): from 70 s (32 atoms, 36 k-points) to 4.6 min (64 atoms, 18 k-points) on 16 vCPUs (Intel Xeon), summing to 7.6 min.", "r²SCAN single point, 4 runs (8 atoms): from 21 s (324 k-points, cell with vacuum) to 3.0 min (1,800 k-points) on 4 vCPUs (Intel Xeon), summing to 5.9 min.", "r²SCAN single point, 4 runs: from 62 s (32 atoms, 90 k-points, cell with vacuum) to 5.2 min (64 atoms, 36 k-points, cell with vacuum) on 16 vCPUs (Intel Xeon), summing to 9.0 min.", "Together these used 6.1 vCPU-hours.", "These runs were for 4 cuts of its faces together."]}}